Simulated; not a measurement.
{"formula": "ZrRhPtIn", "space_group": "I-4m2", "property": "optical response and colour of a metal", "method": {"name": "r²SCAN", "program": "dft", "known_error": "In our tests on 21 metals, its reflectance near 633 nm missed the measured one by 4 percentage points in the median, but by 19 to 28 in copper, TiN and AuAl₂, and in an earlier test by 38 in VN."}, "notes": ["The spectrum is that of independent particles, without local fields or spin–orbit coupling. The free electrons' damping isn't calculated, but taken as 0.1 eV. The transitions between bands are smeared by 0.1 eV, and their lifetimes, which would smooth peaks and dips, are left out.", "A reflectance is a flat surface's at normal incidence, and the colour is that of its mirror reflection in daylight. They and ε are means over polarisations. The film is free-standing and has that mean ε, and the sunlight is AM1.5G. The sphere is far smaller than the wavelength, and a value for a range is a mean over photon energy.", "The lowest plasmon is taken as the first energy at which ε₁ rises through zero with an ε₂ under 2, or under 5 if that zero is sharp. The strongest peak of energy loss can lie far higher. Over 8 eV ε₁ often grazes zero, so the plasmon can be many eV wide, and another zero could have counted. Its energy hasn't been tested against measurement."], "values": {"unscreened_plasma_energy_of_free_electrons_eV": 2.14, "least_unscreened_plasma_energy_over_polarisations_eV": 1.72, "polarisation_of_plasmon_and_onset": "along c", "lowest_plasmon_eV": 13.67, "interband_onset_eV": null, "reflectance_percent": {"450 nm": 50, "550 nm": 56, "633 nm": 53, "650 nm": 53}, "permittivity_at_633_nm": {"ε1": 13, "ε2": 26}, "interband_ε2": {"0.5 eV": 47, "0.75 eV": 33, "1 eV": 27, "1.25 eV": 23, "1.5 eV": 22, "2 eV": 26, "3 eV": 20, "5 eV": 13}, "colour_CIELAB": {"L*": 79, "a*": -2, "b*": 4, "C*": 4}, "sunlight_absorbed_by_an_opaque_piece_percent": 47, "daylight_through_a_10_nm_film_percent": 17, "width_of_hyperbolic_range_eV": 0.0, "absorption_of_a_small_sphere_in_water_um2_per_um3": {"400 to 700 nm": 11, "700 to 1350 nm": 3.9}, "mean_interband_ε2_from_800_to_2500_nm": 29}, "structure": {"cell": {"a": 4.252, "c": 7.645}, "sites": [["Zr", "2a", 0, 0, 0], ["Rh", "2c", 0, 0.5, 0.25], ["Pt", "2d", 0, 0.5, 0.75], ["In", "2b", 0, 0, 0.5]], "relaxed_in": "r²SCAN", "starting_structure": "a calculated one from the Alexandria database"}, "ground_state": {"method": "r²SCAN", "program": "dft", "energy_above_hull_meV_per_atom": 38, "magnetic_order": "none"}, "notes_on_the_results": {"notes": ["The free electrons' plasma energy is 2.14 eV (1.7 across c and 2.8 along c). The plasmon is given for light polarised along c, where the crystal conducts best. That polarisation's ε₁ first rises through zero at 0.72 eV, but with an ε₂ of 36 that is too damped to count as a plasmon. The lowest zero that is sharp, or has little loss, is the plasmon at 13.67 eV.", "Up to 8 eV, the mean ε₂ of the transitions between bands has a local peak of 27 at 2.1 eV. For light polarised along c, the ε₂ of the transitions between bands is already over 1 at 0.3 eV, the lowest energy that is looked at, so no onset is given. A clear window, in which it stays under 1 just above the plasmon, is looked for only where the plasmon lies under 5 eV.", "The absorption of a small sphere of it in water has no strong, clear peak between 0.5 and 5 eV, but rises to 40 μm² per μm³ by 5 eV. The sphere's plasmon needs ε₁ near −3.5 and a small ε₂.", "From 0.3 eV, the lowest energy that is looked at, to 0.72 eV, ε₁ is negative for one polarisation and positive for another, and that is the widest of several such stretches. But to count as hyperbolic it has to be larger in size than ε₂ in both, and no such range is 0.05 eV wide. Within that stretch it comes nearest at 0.52 eV, where ε is 20 + 41i across c and −28 + 63i along c."]}, "run_times": {"this_property": ["r²SCAN single point with independent-particle optics (4 atoms, 800 k-points, 400-point k-mesh for the optics, 68 bands, k·p interpolation between the k-points): 41 s on 4 vCPUs (AMD EPYC)."]}}